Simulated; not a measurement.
{"material": "amorphous Al₇₂Ti₁₉Mg₉ oxide", "nominal_atomic_percent": {"Al": 28.24, "Mg": 3.53, "O": 60.78, "Ti": 7.45}, "how_its_cells_were_made": "The learned potential PET-MAD-S 1.6 cooled 6 melts of about 99 atoms (starting temperature 2900 to 3600 K) at 65 to 78 K/ps, with its pressure corrected to DFT's, to 45% of their starting temperature, and then to 300 K in a few ps. VASP, in r²SCAN+rVV10 without spin, then relaxed each glass's atoms and volume at 0 K. Springs kept the hot anions from pairing. So fast a quench leaves more disorder than a real glass has, and the composition may really crystallise or unmix.", "cell": "Number 6 of 6. One cell's values scatter about the glass's.", "atoms_in_the_cell": {"Al": 28, "Mg": 3, "O": 59, "Ti": 7}, "structure": {"method": "A learned potential's quench, last relaxed in r²SCAN+rVV10 by our DFT code.", "cubic_cell_side_angstrom": 10.306, "positions_angstrom": {"Al": [[7.19, 4.93, 6.08], [4.93, 8.26, 2.89], [0.41, 1.71, 8.52], [4.09, 8.06, 7.69], [9.83, 6.17, 7.52], [0.58, 9.27, 1.32], [5.24, 6.7, 5.63], [7.62, 6.6, 3.39], [5.14, 5.14, 8.26], [7.65, 0.17, 5.17], [5.36, 6.81, 0.27], [1.39, 7.45, 9.36], [0.72, 6.64, 2.96], [7.74, 3.46, 3.22], [10.04, 1.28, 3.94], [9.38, 2.28, 1.08], [8.54, 7.72, 9.93], [2.18, 4.09, 7.57], [1.78, 6.8, 6.25], [8.58, 2.81, 6.27], [7.18, 4.95, 0.69], [3.17, 5.81, 3.75], [4.81, 0.72, 6.64], [1.99, 9.83, 3.61], [1.91, 9.63, 6.87], [2.08, 1.92, 1.43], [6.39, 1.58, 0.82], [7.09, 8.94, 7.22]], "Mg": [[4.97, 0.88, 3.24], [8.43, 0.13, 9.82], [7.79, 9.66, 2.41]], "O": [[5.53, 5.19, 6.58], [7.66, 5.08, 2.47], [4.72, 6.71, 8.95], [3.41, 2.03, 2.64], [5.73, 7.96, 6.82], [1.49, 1.31, 4.37], [5.33, 0.19, 1.22], [2.88, 1.03, 0.09], [0.71, 3.07, 1.25], [5.09, 2.68, 0.29], [1.38, 9.13, 5.22], [1.87, 5.83, 9.77], [9.93, 7.08, 9.06], [7.81, 8.87, 8.8], [1.64, 6.25, 4.54], [10.0, 1.23, 10.03], [8.08, 3.87, 4.91], [6.65, 0.16, 3.81], [2.99, 3.65, 0.82], [6.72, 7.98, 2.74], [9.2, 2.47, 2.92], [1.73, 2.82, 8.69], [4.39, 1.58, 5.14], [2.37, 3.47, 5.94], [7.22, 6.71, 0.21], [3.55, 6.81, 6.37], [1.12, 5.44, 7.27], [4.42, 1.63, 8.06], [9.36, 9.94, 3.73], [10.3, 7.38, 6.33], [3.72, 4.19, 8.4], [7.99, 0.96, 1.28], [9.34, 7.07, 3.75], [6.53, 0.24, 6.62], [6.9, 6.3, 4.94], [0.79, 0.36, 7.56], [3.73, 9.56, 3.27], [10.27, 5.85, 1.55], [1.16, 0.46, 2.1], [6.23, 2.72, 2.48], [2.07, 8.04, 7.81], [7.02, 3.13, 7.01], [6.49, 4.54, 9.25], [4.49, 6.94, 3.98], [1.8, 8.74, 0.17], [5.35, 5.25, 1.2], [4.4, 9.22, 9.12], [2.33, 5.9, 2.22], [9.39, 2.73, 7.83], [7.06, 1.53, 9.34], [8.29, 8.93, 5.86], [3.66, 9.68, 6.7], [9.21, 8.88, 0.82], [8.41, 5.33, 7.26], [1.07, 8.39, 2.81], [3.86, 4.2, 3.72], [4.45, 7.95, 1.21], [8.96, 1.38, 5.4], [8.31, 3.57, 0.34]], "Ti": [[4.5, 3.68, 1.86], [9.84, 8.45, 4.89], [3.65, 2.49, 9.35], [7.63, 3.1, 8.75], [3.0, 2.58, 4.57], [1.39, 4.92, 0.91], [3.85, 9.65, 0.36]]}}, "density": {"method": "The volume that VASP's r²SCAN+rVV10 gave after the learned potential's quench.", "known_error": "It was 4% from the measured density (root mean square) in 45 oxide glasses and dense films.", "g_per_cm3": 3.2}, "thermal_conductivity": {"method": "Calculated by the harmonic theory of Allen and Feldman, in r²SCAN+rVV10 without spin, by our plane-wave PAW DFT code. That relaxed the cell's atoms again at its volume, to 0.003 eV/Å, and found its force constants by perturbation theory, at 500 eV and Γ. They were interpolated to 4×4×4 wavevectors, with the long-ranged forces of the Born charges. A mode's diffusivity sums its couplings to the others by the heat flux, and we gave that sum's delta function a Gaussian's standard deviation of 1.5 meV, which is four spacings of the lower half of the modes. The modes have Bose–Einstein statistics, and the structure is frozen at every temperature. Anharmonicity, the long free paths of sound waves, any electrons' heat and a film's interfaces are left out.", "known_error": "It usually reads low, and it failed its check on films. For about 55 bulk oxide glasses at room temperature, it gave a median 0.8 of the measured value, and 0.65 to 1.1 for eight in ten. About a quarter of those were measured as diffusivities, which we multiplied by our own heat capacities. For 19 oxide and nitride films the median was 0.8 too, but that range was 0.5 to 1.6, and it predicted the changes between one laboratory's films no better than assuming none. In–Zn and In–Ga–Zn oxides read 0.45 to 0.75, and no oxide of Hf or Zr could be checked. Other temperatures are nearly unchecked, and the cold values can be much lower still, as Si₃N₄'s was at 100 K.", "at_300_k_w_per_m_k": 1.38, "along_x_y_and_z_at_300_k_w_per_m_k": [1.36, 1.36, 1.42], "by_temperature_w_per_m_k": {"100 K": 0.545, "150 K": 0.852, "200 K": 1.08, "250 K": 1.25, "300 K": 1.38, "400 K": 1.54, "500 K": 1.63, "600 K": 1.68}}, "dielectric_response": {"method": "Perturbation theory in r²SCAN+rVV10 by our DFT code, on a shifted 2×2×2 mesh, with the ions' part from the harmonic modes at Γ. One soft mode can dominate that part in a cell.", "known_error": "These weren't themselves checked against measurements. In 356 oxide cells both constants were a median 2% above those of a method in VASP, whose static constant erred by about 25% against measured oxides. That one was 1.6 to 1.8 times too high for five of nine films with much La or Zr, and only 0.4 to 0.6 of the four highest measured constants, those of Nb₂O₅, SrTa₂O₆, LaLuO₃ and a bismuth borate.", "electronic_dielectric_constant": 3.17, "static_dielectric_constant": 9.82, "mean_born_charges_e": {"Al": 2.86, "Mg": 2.03, "O": -1.95, "Ti": 4.1}}, "run_times": ["r²SCAN+rVV10 relaxation, perturbation theory with a field and Allen–Feldman sums in our DFT code (97 atoms): 381 s on 16 vCPUs (AMD EPYC)."]}